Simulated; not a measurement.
{"material": "amorphous ZrO₂", "defect": "As in place of Zr", "method": "These results are calculated by density functional theory, in the hybrid HSE06 unless a key names another functional. The film is modelled by 6 periodic cells, with no surface, which were chosen from 12 for a low energy and a wide gap. First the learned potential PET-MAD-S 1.6 quenched them from the melt at about 70 K/ps, with springs to keep hot anions from pairing. r²SCAN then aged each by keeping whichever of over 100 local disturbances lowered it, and r²SCAN+rVV10 relaxed it to zero stress. Plain r²SCAN then relaxed its atoms once more. Each site is a random Zr atom of a cell. The film only relaxes about the defect, and isn't melted or annealed with it, so an impurity that was there during growth may be bonded otherwise. Our plane-wave PAW DFT code relaxed each charge at fixed volume and spin, first in r²SCAN (500 eV) from distorted starts and from the neighbouring charges' structures, and then in HSE06 (450 eV) from the best of those, at Γ. Spin–orbit coupling and zero-point motion are left out. Charged cells have Kumagai and Oba's correction, and vertical levels that of Gake et al., both in our own code, with the film's dielectric constants from perturbation theory in r²SCAN, at Γ in one to three of its cells.", "known_error": "In our tests, mostly on vacancies, H and main-group guests in oxides and nitrides, a site's thermodynamic level in HSE06 moved by 0.05 eV in VASP at the same structures (root mean square), by 0.2 in a cell four times as large, and by 0.2 with 60% more starts, which moved a mean of six sites by 0.1. Most hardly moved, and a few by 1 eV or more. Those starts moved HSE06's vertical levels by 0.4 eV, and formation energies in both HSE06 and r²SCAN by 0.2, apart from two sites in Si₃N₄. Where we compared them, HSE06's gaps of such cells lay from about 1.5 eV under measured ones (SiO₂ and AlN) to about 1 over (Nb₂O₅), so whether a level near an edge is in a real film's gap isn't settled.", "check_against_measurements": "In HSE06, eleven vertical levels in amorphous oxides were 0.9 eV from measured absorption, photoemission and detrapping energies (root mean square), which misses our bar of 0.6, though an absorption also has the attraction that these leave out. The error in a change was 1.2 eV, against 2.1 for predicting none. HSE06's thermodynamic levels in two silicate glasses failed against redox potentials in melts: under 80% of pairs were in order, and changes were worse than predicting none. A melt compensates each charge and these cells don't, and the errors follow the defect's charge, by about 1 eV for each unit.", "definitions": "A level is the Fermi level at which two relaxed charges are equal in energy, whatever barrier lies between them. A vertical level keeps the atoms of its first charge, and has no attraction between electron and hole. Each method's edges are its own highest filled and lowest empty levels of the same cell with nothing added. They can be tail states, and they and the film's own traps can lie on the miscoordinated atoms that a fast quench leaves. U is the level at which a charge gains an electron less that at which it loses one. It is given only at sites where every carrier is on or beside the defect, and the spin on the As changes in both steps with no bond between anions made or broken, so its mean needn't be the difference of the mean levels. A carrier counts as spread if under about half of it lies in a sphere of 15 atoms' volume. So small a cell can't hold a shallow, hydrogen-like state. A state with no unpaired electron is spin-restricted. Each method has its own state of each charge, which is the lowest that it found, except that one with a spread carrier has to be 0.7 eV lower to count, and one with a carrier trapped elsewhere 0.5 eV. Charges that weren't tried can be lower, as the film itself can trap further carriers. A bond is any contact within 0.45 Å of the covalent radii's sum that no third atom bridges at over 80°. Formation energies have the Fermi level at the method's own valence edge, and exchange atoms with black As and ω-Zr. They leave out what the glass itself gained, where undoing the defect shows a gain. If the As held all the change, its formal valence would be the charge plus 4. An atom's spin or share is that in its Voronoi cell.", "charges_tried": ["+1", "0", "−1"], "site": "3 of 6", "place_angstrom": [10.79, 7.36, 4.73], "bonds_of_the_Zr_that_was_there_in_r2scan": "O at 2.02, O at 2.08, O at 2.12, O at 2.12, O at 2.18, O at 2.27, O at 2.32 Å", "the_host_cells_atoms_by_number_of_bonds_in_r2scan": {"O": {"2": 2, "3": 44, "4": 26}, "Zr": {"5": 1, "6": 14, "7": 17, "8": 4}}, "structure_before_relaxing_made_from_the_r2scan_host": {"lattice_angstrom": [[10.934, -0.122, 0.162], [-0.114, 11.28, 0.072], [0.161, 0.07, 10.862]], "positions_angstrom": {"O1": [3.13, 9.31, 3.2], "O2": [2.6, 5.38, 9.8], "O3": [5.47, 4.79, 5.38], "O4": [10.8, 6.61, 10.31], "O5": [4.55, 7.03, 3.26], "O6": [2.62, 10.76, 8.12], "O7": [4.6, 0.75, 9.43], "O8": [3.43, 4.46, 2.07], "O9": [6.38, 7.21, 7.99], "O10": [10.29, 1.44, 11.53], "O11": [7.09, 6.42, 3.68], "O12": [6.81, 1.28, 4.74], "O13": [9.45, -0.11, 6.65], "O14": [0.7, 9.49, 3.93], "O15": [7.52, 9.7, 7.96], "O16": [8.4, 7.69, 9.93], "O17": [2.09, 2.19, 8.44], "O18": [2.09, 0.56, 2.9], "O19": [9.95, 2.79, 7.47], "O20": [8.09, 10.7, 4.19], "O21": [4.83, 9.09, 8.9], "O22": [7.8, 10.85, 10.19], "O23": [1.36, 7.56, 6.01], "O24": [4.35, 2.72, 0.36], "O25": [3.5, 4.63, 7.32], "O26": [9.49, 7.07, 3.08], "O27": [10.01, 9.75, 10.71], "O28": [7.24, 2.45, 10.12], "O29": [2.85, 8.97, 0.73], "O30": [9.56, 6.37, 6.43], "O31": [8.59, 5.69, 1.14], "O32": [11.3, 3.45, 9.98], "O33": [6.01, 9.33, 2.89], "O34": [0.92, 5.54, 1.14], "O35": [10.4, 11.09, 2.65], "O36": [4.42, 11.37, 4.52], "O37": [10.81, 5.21, 4.39], "O38": [1.76, 3.09, 3.58], "O39": [4.76, 0.81, 1.92], "O40": [8.69, 3.93, 5.16], "O41": [4.44, 7.04, 6.27], "O42": [0.84, 10.7, 6.16], "O43": [-0.87, 3.77, 2.12], "O44": [10.79, 1.36, 4.8], "O45": [3.03, 5.32, 4.55], "O46": [4.48, 3.01, 3.83], "O47": [6.97, 3.86, 3.37], "O48": [7.43, 1.69, 7.17], "O49": [7.08, 4.29, 7.31], "O50": [3.61, 6.7, 0.73], "O51": [1.58, 7.08, 3.39], "O52": [0.49, 8.33, 1.2], "O53": [8.52, -2.15, 1.88], "O54": [2.6, 1.38, 5.91], "O55": [9.32, 8.7, 5.12], "O56": [7.27, 0.68, 1.59], "O57": [3.28, 9.25, 5.98], "O58": [-0.09, 0.63, 8.6], "O59": [2.0, -0.06, 10.96], "O60": [5.85, 5.12, 1.22], "O61": [8.75, 4.98, 9.45], "O62": [4.89, 2.57, 6.55], "O63": [2.16, 8.43, 9.18], "O64": [5.61, 5.13, 9.49], "O65": [1.75, 2.48, 11.95], "O66": [5.15, 10.12, 0.27], "O67": [11.18, 5.35, 8.0], "O68": [6.61, 9.12, 5.47], "O69": [5.36, 10.92, 7.0], "O70": [6.27, 7.72, 11.27], "O71": [10.48, 8.63, 8.12], "O72": [1.26, 3.57, 6.27], "Zr73": [6.75, 3.14, 5.47], "Zr74": [9.7, 6.71, 8.46], "Zr75": [10.09, 10.6, 4.74], "Zr76": [8.11, 3.04, 8.47], "Zr77": [9.52, 7.8, 0.93], "Zr78": [0.22, 1.96, 2.57], "Zr79": [1.01, 1.56, 10.16], "Zr80": [1.61, 5.07, 3.0], "Zr81": [6.15, 0.06, 3.25], "Zr82": [8.96, -0.27, 1.03], "Zr83": [0.53, 1.47, 6.7], "Zr84": [10.26, 4.59, 0.39], "Zr85": [1.49, 9.95, 1.99], "Zr86": [1.77, 4.26, 8.33], "Zr87": [3.31, 3.48, 5.48], "Zr88": [4.24, 4.82, 10.97], "Zr89": [5.41, 5.53, 7.36], "Zr90": [6.99, 5.89, -0.26], "Zr91": [7.69, 8.39, 3.82], "Zr92": [8.64, 5.02, 3.35], "Zr93": [4.13, 0.97, 7.46], "Zr94": [3.44, 10.21, 9.93], "Zr95": [5.26, 5.06, 3.3], "Zr96": [5.36, 8.72, 6.94], "Zr97": [4.59, 8.38, 1.72], "Zr98": [3.38, 2.28, 2.22], "Zr99": [1.96, 7.23, 10.82], "Zr100": [10.34, 4.45, 6.24], "Zr101": [7.32, 11.15, 6.26], "Zr102": [2.62, 10.86, 4.73], "Zr103": [9.37, 10.25, 8.75], "Zr104": [3.12, 7.51, 4.69], "Zr105": [1.57, 9.12, 7.35], "Zr106": [6.62, 9.15, 9.83], "Zr107": [5.93, 1.19, 10.98], "As108": [10.79, 7.36, 4.73]}}, "gap_in_hse06_ev": 5.15, "gap_in_r2scan_ev": 3.99, "levels": [{"charges": "+1/0", "above_valence_edge_in_hse06_ev": 3.48, "below_conduction_edge_in_hse06_ev": 1.66, "above_valence_edge_in_r2scan_ev": 2.61}, {"charges": "0/−1", "above_valence_edge_in_hse06_ev": 2.37, "below_conduction_edge_in_hse06_ev": 2.78, "above_valence_edge_in_r2scan_ev": 1.64}, {"charges": "+1/−1", "above_valence_edge_in_hse06_ev": 2.93, "below_conduction_edge_in_hse06_ev": 2.22, "above_valence_edge_in_r2scan_ev": 2.12}], "vertical_levels": [{"from_charge": "0", "to_charge": "+1", "above_valence_edge_in_hse06_ev": 1.52, "below_conduction_edge_in_hse06_ev": 3.62}, {"from_charge": "0", "to_charge": "−1", "above_valence_edge_in_hse06_ev": 3.84, "below_conduction_edge_in_hse06_ev": 1.3}, {"from_charge": "−1", "to_charge": "0", "above_valence_edge_in_hse06_ev": 1.05, "below_conduction_edge_in_hse06_ev": 4.09}], "u_by_charge_in_hse06_ev": {"0": -1.11}, "states_in_hse06": [{"charge": "+1", "unpaired_electrons": 0, "lowest_of_the_charges_tried_at_fermi_levels": "below 2.93 eV", "formation_energy_in_r2scan_ev": 5.85, "correction_included_in_hse06_ev": -0.02, "bonds_of_the_added_As": "O at 1.80, O at 1.81, O at 1.82, O at 1.84, O at 1.85, O at 1.95 Å", "unpaired_electrons_tried_in_either_method": [0], "starts": {"HSE06": 1, "r²SCAN": 7}, "largest_force_ev_per_angstrom": 0.011, "relaxed_positions_of_atoms_that_moved_over_0.15_angstrom": {"O11": [7.26, 6.52, 3.75], "O14": [0.55, 9.38, 3.67], "O20": [8.14, 10.58, 4.35], "O23": [1.09, 7.73, 5.63], "O26": [9.81, 7.16, 2.95], "O30": [9.03, 5.98, 6.94], "O35": [10.29, 11.17, 2.71], "O37": [10.69, 5.62, 4.56], "O43": [-0.62, 3.92, 2.3], "O49": [6.95, 4.2, 7.34], "O52": [0.58, 8.38, 1.06], "O55": [9.56, 8.39, 5.06], "O61": [8.77, 4.91, 9.64], "O67": [11.31, 5.53, 7.95], "Zr80": [1.47, 4.99, 2.98], "Zr100": [10.28, 4.57, 6.32], "As108": [10.95, 7.54, 4.3]}}, {"charge": "0", "unpaired_electrons": 1, "carriers": "on or beside the defect", "formation_energy_in_r2scan_ev": 8.46, "bonds_of_the_added_As": "O at 1.81, O at 1.81, O at 1.86, O at 1.90, O at 2.17 Å", "atoms_with_most_spin": [{"atom": "As108", "spin": 0.35}, {"atom": "O55", "spin": 0.15, "from_the_added_atom_angstrom": 1.9, "bonds": "As at 1.90, Zr at 2.12, Zr at 2.14 Å"}, {"atom": "O23", "spin": 0.14, "from_the_added_atom_angstrom": 2.2, "bonds": "Zr at 2.02, Zr at 2.13, As at 2.17 Å"}], "unpaired_electrons_tried_in_either_method": [1], "starts": {"HSE06": 1, "r²SCAN": 9}, "largest_force_ev_per_angstrom": 0.02, "relaxed_positions_of_atoms_that_moved_over_0.15_angstrom": {"O11": [7.25, 6.46, 3.71], "O14": [0.54, 9.39, 3.72], "O23": [1.31, 7.7, 5.87], "O26": [9.73, 7.13, 3.03], "O30": [9.15, 6.06, 6.79], "O37": [10.74, 5.07, 4.35], "O61": [8.77, 4.92, 9.59], "O67": [11.28, 5.46, 7.95], "As108": [10.88, 7.62, 4.34]}}, {"charge": "−1", "unpaired_electrons": 0, "carriers": "on or beside the defect", "lowest_of_the_charges_tried_at_fermi_levels": "above 2.93 eV", "formation_energy_in_r2scan_ev": 10.09, "correction_included_in_hse06_ev": 0.16, "bonds_of_the_added_As": "O at 1.81, O at 1.88, O at 1.95, O at 2.06 Å", "unpaired_electrons_tried_in_either_method": [0, 2], "starts": {"HSE06": 1, "r²SCAN": 19}, "largest_force_ev_per_angstrom": 0.023, "relaxed_positions_of_atoms_that_moved_over_0.15_angstrom": {"O14": [0.5, 9.35, 3.75], "O23": [1.63, 7.5, 6.19], "O26": [9.69, 7.11, 3.04], "O30": [9.16, 6.07, 6.77], "O37": [10.75, 4.97, 4.3], "O43": [-0.98, 3.67, 2.04], "O61": [8.77, 4.91, 9.59], "As108": [10.75, 7.56, 4.43]}}]}